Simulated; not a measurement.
{"material": "amorphous C₈₁H₁₉ at 2.910 g/cm³", "family": "covalent amorphous films", "design": {"base": "C", "second": "H", "second_percent": 19, "third": null, "third_percent": 0, "fourth": null, "fourth_percent": 0, "packing": 95}, "nominal_atomic_percent": {"C": 81.0, "H": 19.0}, "method": "One cell of this glass, which learned potentials quenched from the melt and DFT then relaxed. One cell's values scatter about the glass's. Springs hindered gas molecules from forming while it was hot, and where there is Si they also hinder any O from bonding to C or H. The density is an input. So fast a quench leaves far more dangling bonds than a real film has, and the composition may really crystallise or unmix. VASP then calculated the cells in r²SCAN+rVV10 at one k-point, without spin. A cell counts as relaxed if no force is over 0.15 eV/Å. A learned potential proposes how the ions follow a strain or a field, and directions in which it slides are pinned. That can leave one cell's modulus a fifth too high. The moduli are Voigt's averages, an upper bound. Neighbours are counted within 0.4 Å of the sum of their covalent radii but not across four-membered rings, and their means are over the atoms other than hydrogen. The mean bond length averages each kind of bond's median, and leaves out bonds to hydrogen. The formation energy is from the elements' crystals and molecules, whose runs had their own cutoff and k-meshes, with no correction. The electrons' responses are plain r²SCAN's. The spectrum is of independent electrons on a finer mesh, with the empty bands raised by HSE06's shift. The index is at 633 nm, from ε∞ in a finite field, with that spectrum's dispersion. A defect's absorption can pull a cell's index below √ε∞.", "check_against_measurements": {"summary": "Against measurements on deposited films, at their measured densities, this method's mean error, and its root-mean-square error in a change, were: Young's modulus 15% high and 31% (9 cases, and 4 with no value); index 31% high and 76% (10 cases, and 7 with no value); dielectric constant κ 4% low and 23% (13 cases, and 1 with no value). Over amorphous materials of all sorts, they were 1% high and 2% for 50 bond lengths, and 1% high and 13% for 53 coordination numbers. The index did no better than predicting no change. No formation energy or thermal conductivity was compared.", "properties": {"Young's modulus": {"bar": "missed, with an error in a change of 31%, against a bar of 22% and 143% for predicting no change", "least_change_taken_as_resolved": "37%"}, "dielectric constant κ": {"bar": "missed, with an error in a change of 23%, against a bar of 15% and 40% for predicting no change", "least_change_taken_as_resolved": "27%"}, "mean bond length": {"bar": "missed, with an error in a change of 2.7% among films, against a bar of 2% and 22% for predicting no change", "least_change_taken_as_resolved": "4%"}, "mean coordination number": {"bar": "missed, with an error in a change of 13% (15% among films), against a bar of 10% and 69% for predicting no change", "least_change_taken_as_resolved": "17%"}}, "failed": {"refractive index": "an error in a change of 76%, against a bar of 3.5% and 18% for predicting no change"}}, "atoms_in_the_cell": {"C": 94, "H": 22}, "density_g_per_cm3": 2.91, "youngs_modulus_gpa": 597.57, "mean_coordination": 3.745, "mean_bond_length_angstrom": 1.51, "formation_energy_ev_per_atom": 0.412, "pressure_gpa": 21.267, "bulk_modulus_gpa": 327.018, "shear_modulus_gpa": 249.936, "hse06_gap_between_levels_at_gamma_ev": 2.037, "failures": ["It gave no response to a field. Its ε∞ was very uneven or far too large, as a level in the gap can make it, and is left out."], "structure_from_the_learned_potential": {"cubic_cell_side_angstrom": 8.693, "positions_angstrom": {"C": [[5.9, 5.466, 8.131], [5.643, 0.022, 3.344], [1.977, 1.004, 3.658], [0.002, 7.055, 8.536], [4.208, 1.293, 7.306], [1.227, 1.018, 6.106], [3.193, 3.3, 8.23], [6.48, 7.908, 4.115], [1.353, 5.006, 0.98], [1.987, 2.807, 0.359], [6.407, 1.641, 6.131], [3.458, 5.794, 8.526], [2.626, 3.93, 5.111], [0.141, 8.146, 7.606], [6.728, 3.859, 6.22], [2.111, 1.335, 0.754], [4.398, 3.152, 0.385], [0.523, 6.321, 2.951], [1.025, 0.103, 2.807], [7.008, 3.826, 2.934], [1.283, 8.51, 7.051], [2.851, 8.181, 5.443], [4.249, 5.467, 5.197], [8.398, 0.246, 3.368], [7.6, 1.402, 2.915], [8.669, 2.619, 4.646], [4.741, 7.278, 6.901], [2.766, 5.455, 5.02], [6.275, 5.033, 3.587], [3.957, 7.852, 4.728], [3.32, 2.361, 6.907], [3.503, 7.119, 7.686], [8.36, 3.991, 2.229], [5.661, 1.561, 7.436], [1.503, 3.692, 6.071], [5.955, 6.863, 7.609], [1.825, 6.08, 6.075], [8.396, 5.628, 7.925], [8.179, 3.047, 0.831], [3.396, 1.036, 1.528], [1.93, 2.271, 6.464], [4.798, 4.899, 3.835], [7.183, 5.081, 0.055], [3.204, 4.673, 7.568], [1.809, 4.84, 7.053], [0.236, 3.98, 5.244], [7.665, 4.826, 5.667], [7.542, 7.294, 0.789], [4.846, 5.526, 0.529], [6.118, 3.46, 1.739], [7.53, 0.919, 6.092], [7.81, 7.856, 3.869], [1.238, 2.461, 3.693], [6.26, 2.712, 5.178], [4.416, 2.005, 1.261], [8.649, 1.448, 5.546], [0.456, 6.546, 5.55], [4.232, 8.674, 3.623], [6.997, 7.106, 6.549], [8.566, 1.921, 1.769], [5.624, 4.281, 7.163], [7.541, 8.554, 7.05], [2.818, 3.871, 2.707], [4.776, 2.577, 4.857], [1.862, 3.61, 1.608], [7.512, 5.893, 1.259], [7.308, 2.649, 3.945], [0.842, 4.692, 8.212], [3.857, 3.295, 5.794], [1.372, 7.333, 2.624], [0.579, 3.203, 8.488], [6.266, 6.91, 5.167], [2.301, 3.416, 3.847], [8.38, 6.513, 4.161], [2.087, 0.55, 5.031], [0.152, 5.341, 1.892], [6.222, 1.058, 2.619], [0.722, 2.956, 2.422], [2.505, 7.064, 1.74], [3.284, 0.792, 3.005], [2.382, 7.473, 6.687], [0.844, 0.815, 1.425], [4.823, 4.279, 1.401], [5.678, 3.086, 8.166], [7.107, 5.699, 4.576], [8.084, 6.004, 6.514], [6.259, 7.819, 0.086], [4.803, 6.833, 5.444], [2.432, 5.917, 0.886], [4.09, 4.502, 2.704], [5.578, 2.064, 1.915], [6.863, 3.549, 0.413], [4.339, 4.51, 6.462], [6.606, 0.443, 8.132]], "H": [[5.033, 6.364, 1.185], [6.082, 5.848, 2.901], [5.463, 7.921, 0.815], [0.937, 6.97, 0.38], [2.162, 0.778, 8.515], [3.799, 0.564, 7.951], [4.547, 1.521, 5.0], [3.433, 7.072, 2.342], [7.232, 1.014, 0.116], [0.625, 4.547, 4.398], [3.844, 0.115, 1.146], [4.545, 2.733, 3.822], [2.501, 5.811, 4.037], [6.781, 5.768, 1.987], [0.244, 2.604, 7.648], [7.763, 7.959, 1.603], [7.398, 3.289, 6.865], [3.534, 7.881, 8.448], [0.4, 0.114, 0.76], [4.813, 8.362, 6.742], [2.615, 7.91, 1.084], [0.519, 7.605, 5.599]]}}, "structure_relaxed_by_dft": {"cubic_cell_side_angstrom": 8.693, "positions_angstrom": {"C": [[5.895, 5.455, 8.152], [5.646, 0.024, 3.324], [2.017, 1.083, 3.642], [8.679, 7.053, 8.535], [4.275, 1.232, 7.214], [1.127, 0.943, 6.035], [3.189, 3.21, 8.197], [6.494, 7.879, 4.106], [1.311, 4.992, 0.956], [1.981, 2.773, 0.349], [6.478, 1.683, 6.147], [3.457, 5.568, 0.055], [2.633, 3.945, 5.106], [0.11, 8.145, 7.592], [6.73, 3.872, 6.236], [2.101, 1.294, 0.763], [4.393, 3.121, 0.398], [0.509, 6.329, 2.968], [1.056, 0.137, 2.921], [7.011, 3.837, 2.915], [1.231, 8.504, 6.999], [2.875, 8.282, 5.424], [4.245, 5.46, 5.208], [8.479, 0.392, 3.695], [7.606, 1.433, 2.953], [8.678, 2.617, 4.586], [4.674, 7.102, 6.92], [2.77, 5.464, 5.03], [6.28, 5.037, 3.583], [3.951, 7.895, 4.747], [3.324, 2.35, 6.92], [3.53, 7.358, 7.533], [8.357, 3.992, 2.198], [5.728, 1.616, 7.449], [1.524, 3.661, 6.036], [5.925, 6.86, 7.616], [1.841, 6.08, 6.09], [8.39, 5.617, 7.926], [8.184, 3.037, 0.826], [3.42, 0.981, 1.492], [1.964, 2.133, 6.301], [4.802, 4.897, 3.837], [7.185, 5.075, 0.057], [3.2, 4.622, 7.626], [1.818, 4.808, 7.071], [0.229, 3.947, 5.248], [7.667, 4.822, 5.673], [7.515, 7.295, 0.784], [4.865, 5.505, 0.565], [6.12, 3.448, 1.738], [7.491, 0.867, 6.008], [7.805, 7.858, 3.925], [1.258, 2.493, 3.651], [6.294, 2.754, 5.19], [4.422, 1.986, 1.293], [8.613, 1.2, 5.178], [0.465, 6.52, 5.567], [4.263, 0.012, 3.602], [6.975, 7.093, 6.551], [8.572, 1.902, 1.787], [5.622, 4.279, 7.179], [7.515, 8.54, 7.022], [2.808, 3.907, 2.685], [4.809, 2.585, 4.871], [1.846, 3.629, 1.573], [7.501, 5.895, 1.258], [7.316, 2.685, 3.915], [0.827, 4.67, 8.207], [3.857, 3.288, 5.803], [1.362, 7.345, 2.677], [0.576, 3.169, 8.46], [6.259, 6.885, 5.176], [2.31, 3.449, 3.828], [8.377, 6.512, 4.189], [2.216, 0.819, 5.086], [0.137, 5.358, 1.884], [6.247, 1.039, 2.618], [0.727, 2.965, 2.392], [2.508, 7.049, 1.788], [3.317, 0.815, 2.972], [2.368, 7.551, 6.642], [0.848, 0.786, 1.491], [4.84, 4.24, 1.411], [5.69, 3.049, 8.166], [7.1, 5.689, 4.591], [8.081, 5.99, 6.521], [6.232, 7.83, 0.083], [4.786, 6.838, 5.454], [2.459, 5.871, 0.927], [4.098, 4.508, 2.706], [5.594, 2.049, 1.927], [6.865, 3.537, 0.405], [4.334, 4.509, 6.485], [6.617, 0.452, 8.12]], "H": [[5.054, 6.341, 1.227], [6.108, 5.885, 2.933], [5.442, 7.937, 0.817], [0.895, 7.015, 0.413], [2.114, 0.729, 8.521], [3.936, 0.713, 8.086], [4.61, 1.53, 4.987], [3.429, 7.1, 2.377], [7.28, 0.987, 0.104], [0.591, 4.523, 4.393], [3.858, 0.062, 1.107], [4.572, 2.744, 3.837], [2.511, 5.845, 4.055], [6.754, 5.766, 1.965], [0.261, 2.563, 7.613], [7.738, 7.966, 1.603], [7.4, 3.319, 6.896], [3.523, 7.774, 8.516], [0.418, 0.058, 0.839], [4.285, 0.517, 6.424], [2.565, 7.859, 1.075], [0.511, 7.576, 5.623]]}}, "run_times": ["melt and quenches on learned NEPs in LAMMPS, and an anneal on PET-MAD-S 1.6, 6 runs (115 to 116 atoms): 7,327 to 7,563 s each on 4 vCPUs (AMD EPYC).", "r²SCAN+rVV10 relaxation in VASP, 6 runs (115 to 116 atoms): 310 to 1,383 s each on 16 vCPUs (AMD EPYC, Intel Xeon).", "r²SCAN response to a field in VASP (116 atoms): 791 s on 16 vCPUs (AMD EPYC).", "r²SCAN+rVV10 force constants in VASP (116 atoms): 576 s on 16 vCPUs (AMD EPYC).", "r²SCAN+rVV10 elastic constants in VASP, 6 runs (115 to 116 atoms): 671 to 1,987 s each on 16 vCPUs (AMD EPYC, Intel Xeon).", "HSE06 levels in VASP, 4 runs (115 to 116 atoms): 69 to 608 s each on 16 vCPUs (AMD EPYC, Intel Xeon).", "r²SCAN optical spectrum in VASP, 4 runs (115 to 116 atoms): 248 to 1,341 s each on 16 vCPUs (AMD EPYC, Intel Xeon).", "r²SCAN response to a field in VASP, with no result, 3 runs: 50 to 363 s each on 16 vCPUs (AMD EPYC)."]}